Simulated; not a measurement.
{"formula": "Li2MnO2", "space_group": "P-3m1", "property": "effective masses", "method": {"name": "r²SCAN+U without spin–orbit coupling or phonons, as the bare bands' conductivity masses, averaged over each edge's carriers at 300 K", "program": "The DFT code and BoltzTraP2 26.3.1"}, "notes": ["A carrier's mass is the harmonic mean over directions.", "The distance to the next band is the least at one k-point, among the states within 0.1 eV of the edge.", "The masses are averaged over magnetic domains.", "The moments are held in their order, which a real crystal may have lost at 300 K. Another order, even of nearly the same energy, can halve or double a heavy mass.", "The magnetic cell is 4 times as large as the crystal's primitive cell. That folds the bands, so the next band can be the same one, brought from another wavevector.", "These masses can depend strongly on the U, and with the same U two codes differed by a quarter in one of our tests. Real carriers in such a crystal may hop as small polarons, which are left out.", "The remaining notes are on the crystal's structure and ground state.", "A non-collinear magnetic order, of which none was calculated, may be lower.", "In our tests on oxides of divalent Mn or Ni, the gap in r²SCAN with a U was mostly too narrow, by up to 1.8 eV.", "r²SCAN+U can choose the wrong magnetic order, or give one to a crystal that really has none."], "caution": "Some of these results are doubtful; see the notes after them.", "structure": {"cell": {"a": 3.169, "c": 5.268}, "sites": [["Li", "2d", "1/3", "2/3", 0.3703], ["Mn", "1a", 0, 0, 0], ["O", "2d", "1/3", "2/3", 0.7519]], "relaxed_in": "r²SCAN+U (U = 1.7 eV on Mn)", "starting_structure": "a measured one from the Crystallography Open Database"}, "values": {"electron_mass_mₑ": 0.51, "electron_masses_by_direction_mₑ": {"in the ab plane": 0.51, "along c": 0.5}, "electron_density_of_states_mass_mₑ": 0.5, "effective_density_of_conduction_states_at_300_K_per_cm3": 8.9e+18, "distance_to_the_next_conduction_band_of_its_spin_eV": 0.91, "hole_mass_mₑ": 6.6, "hole_masses_by_direction_mₑ": {"in the ab plane": 6.2, "along c": 7.6}, "hole_density_of_states_mass_mₑ": 7.9, "effective_density_of_valence_states_at_300_K_per_cm3": 5.6e+20, "distance_to_the_next_valence_band_of_its_spin_eV": 0.0}, "ground_state": {"method": "r²SCAN+U", "program": "dft", "energy_above_hull_meV_per_atom": 6, "magnetic_order": "antiferromagnetic"}, "notes_on_the_results": {"notes": ["The remaining notes are on the crystal's structure and ground state.", "In its magnetic order, a distortion shifts atoms by up to 0.02 Å, which is averaged out in the structure that is given."], "on_the_method": {"known_error": "We have no test on magnets or on bands as narrow as its holes', whose masses depend strongly on the functional and the U, and whose real carriers often hop as small polarons."}}, "run_times": {"this_property": ["r²SCAN+U single point with band energies, 5 runs (20 atoms, 288 k-points, spin-polarised): from 25 s (bands at 86 k-points) to 31 s (bands at 320 k-points) on 16 vCPUs (AMD EPYC), summing to 2.4 min.", "BoltzTraP2, band interpolation and Boltzmann transport (20 atoms, 10 bands, 603 irreducible k-points): 9 s on 4 vCPUs (AMD EPYC).", "Together these used 38 vCPU-minutes."]}}